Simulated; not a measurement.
{"formula": "Ca2Au5Zn4", "space_group": "Immm", "property": "orbital make-up of the electronic states", "method": {"name": "r²SCAN, with Löwdin's projections of the states", "program": "our DFT code", "known_error": "In our tests on 61 crystals, our DFT code and VASP agreed within 0.05 eV on a centre and 1 point on a share nine times in ten, but another choice of orbitals often changes a share by 10 to 60% of itself, and typically moves a centre by 0.1 eV, or by 0.3 for an early metal's d and 0.7 for a metal's p."}, "notes": ["Our DFT code projects the states on free atoms' orbitals, made orthogonal by Löwdin's method, and our own script averages over energy, so counts and shares are approximate.", "A shell's centre is the mean energy of the middle 80% of its filled states, over all its element's atoms, and its marks are the means around their 10% and 90% points. Its count includes its share of the bonds, so a formally empty shell has one too.", "In our tests against measurement (in arXiv:1505.05245 and arXiv:2007.11150), r²SCAN put the d states of Zn and Cd 1.6 to 3.2 eV too high.", "Energies are from the Fermi level, and states are counted down to −12 eV, or −17 for Zn 3d. A shell may have gaps between its marks, so its centre is a mean and needn't be a level. Weight in a distant band can pull a mark far out, and the centre too.", "Densities of states are of both spins, and are converged to about 5%, except beside narrow peaks and in dips. Those at the Fermi level are averaged over about 0.1 eV, so beside a steep edge they take in its tail.", "The empty d shell of Ca is projected on for the shares, and not for the counts.", "The d shell of Ca is wide enough to take in part of the neighbours' states, so its weight at the Fermi level can be too high.", "These states are calculated without spin–orbit coupling, which would split Au 5d."], "caution": "Some of these results are doubtful; see the notes after them.", "values": {"filled_shells": {"Au 5d": {"electrons_per_atom": 9.8, "centre_eV": -4.84, "lower_mark_eV": -6.6, "upper_mark_eV": -3.5}, "Zn 3d": {"electrons_per_atom": 10.0, "centre_eV": -7.56, "lower_mark_eV": -7.9, "upper_mark_eV": -6.6}}, "states_at_the_fermi_level_per_eV_per_atom": 0.34, "mean_states_per_eV_per_atom_in_ranges_from_the_fermi_level": {"−1.5 to 0 eV": 0.31, "−0.3 to 0 eV": 0.34, "0 to 0.3 eV": 0.37, "0 to 1.5 eV": 0.38}, "shares_at_the_fermi_level_percent": {"Ca 3d": 18, "Au 5d": 10, "Zn 3d": 1, "the rest": 71}, "states_at_the_fermi_level_per_eV_per_atom_of_its_element": {"Ca 3d": 0.34, "Au 5d": 0.074, "Zn 3d": 0.006}}, "structure": {"cell": {"a": 5.54, "b": 8.315, "c": 9.53}, "sites": [["Ca", "4g", 0, 0.2493, 0], ["Au", "2b", 0, 0.5, 0.5], ["Au", "8m", 0.2489, 0, 0.2846], ["Zn", "8l", 0, 0.2574, 0.3348]], "relaxed_in": "r²SCAN", "starting_structure": "a calculated one from the Alexandria database"}, "ground_state": {"method": "r²SCAN", "program": "our DFT code", "energy_above_hull_meV_per_atom": 98, "magnetic_order": "none"}, "notes_on_the_results": {"notes": ["Within 1.5 eV of the Fermi level the density of states, per eV and atom and averaged over about 0.1 eV, is highest (0.45) at +1.15 eV. Within 1.5 eV of the Fermi level it is lowest (0.25) at −1.35 eV.", "The rest of the states lies in shells that aren't named, such as most elements' outer s, or in no orbital, as between the atoms. At the Fermi level it is so large that the named shells are a poor description. Most metals' empty p shells aren't projected on, so their neighbours' counts and shares take in part of that weight."]}, "run_times": {"this_property": ["Our DFT code, r²SCAN single point with density of states, 2 runs (11 atoms, 8×8×8 k-mesh, 14×14×14 k-mesh for the density of states): 31 to 93 s each on 16 vCPUs.", "Of these, the runs added for the analysis of the shells (methods run: r²SCAN) used 8.3 vCPU-minutes.", "Of these, the runs added for the analysis of the Fermi level (methods run: r²SCAN) used 25 vCPU-minutes.", "A calculation may also rest on runs that weren't added for it."]}}